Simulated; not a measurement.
{"formula": "LaMg3As3", "space_group": "Pnma", "property": "band gap", "method": {"name": "HSE06, without phonons or spin–orbit coupling, but for the values that name the coupling", "program": "dft", "known_error": "In our tests on 27 semiconductors to which it gave under 1 eV, HSE06 missed the measured gap by 0.2 eV on average."}, "notes": ["HSE06's band edges were sought on its k-mesh, at points where the ground state's bands lie at or near their edges, and where its own levels pointed to a narrower gap. So a place that symmetry doesn't fix is usually taken from those bands, and is only rough.", "Coordinates of k are in the reciprocal axes of the conventional cell."], "caution": "The crystal's structure or ground state is in some doubt; see the notes after the results.", "values": {"band_gap_eV": 0.91, "gap_type": "indirect", "valence_top_at": "near k = (0, 0.07, 0)", "conduction_bottom_at": "near k = (0.22, 0, 0)", "least_direct_gap_eV": 0.95, "least_direct_gap_at": "Γ", "band_gap_with_spin_orbit_eV": 0.87}, "structure": {"cell": {"a": 12.878, "b": 4.254, "c": 12.316}, "sites": [["La", "4c", 0.1514, 0.25, 0.067], ["Mg", "4c", 0.0668, 0.25, 0.7654], ["Mg", "4c", 0.218, 0.25, 0.3512], ["Mg", "4c", 0.4309, 0.25, 0.9539], ["As", "4c", 0.1414, 0.25, 0.5567], ["As", "4c", 0.3582, 0.25, 0.7548], ["As", "4c", 0.4137, 0.25, 0.3952]], "relaxed_in": "r²SCAN", "starting_structure": "a guess, made by putting other elements into another crystal's structure, and relaxing or resizing it with learned potentials"}, "ground_state": {"method": "r²SCAN", "program": "dft", "energy_above_hull_meV_per_atom": 41, "band_gap_eV": 0.78, "magnetic_order": "none"}, "notes_on_the_results": {"notes": ["At their nearest, the two edges' k-points lie 0.15 Å⁻¹ apart.", "The gap with spin–orbit coupling is HSE06's, less the 0.04 eV that the coupling takes from the gap in r²SCAN on this structure.", "The remaining notes are on the crystal's structure and ground state.", "Another structure of this formula, one from Alexandria in space group R-3, lies 14 meV per atom below the crystal."]}, "run_times": {"this_property": ["HSE06 single point with band energies (28 atoms, 12 k-points, bands at 5 k-points): 25 s on 32 vCPUs (AMD EPYC).", "r²SCAN+SOC single point with band energies (28 atoms, 32 k-points, with a search for the band edges over many further k-points): 60 s on 16 vCPUs (Intel Xeon).", "Together these used 29 vCPU-minutes.", "Of these, the runs added for a study of the band edges with spin–orbit coupling (methods run: r²SCAN+SOC) used 16 vCPU-minutes.", "A calculation may also rest on runs that weren't added for it."]}}